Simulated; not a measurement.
{"film": "amorphous Ga–Zn oxide (Ga:Zn = 5:1)", "defect": "one H in an oxygen vacancy", "method": "Plane-wave PAW DFT in VASP 6.6.1, with the potentials In_d, Ga_d_GW, Zn, O and H, at 450 eV, in a periodic amorphous cell of about 72 metal atoms, made self-consistent at the one k-point (¼, ¼, ¼). Each run begins with a rough one in PBEsol, which in a charged cell gives a BRMIX warning, as it starts from neutral atoms. Every run is a single point at a structure that r²SCAN relaxed in our DFT code, in a cell that a learned potential had quenched. A defect's structure is a minimum from a search about one site. It needn't be the lowest there, nor its charge the stable one. The cell has one defect for about 100 O, and a uniform background cancels any charge. Its O are matched to the perfect film's by the least movement, which also names any vacant site, and a distance from the defect is from the nearest of that site and its H. r²SCAN and LAK are meta-GGAs, and HSE06 is a screened hybrid. A quadrupole coupling, as NMR sees it, is C_Q = eQV_zz/h, where V_zz is the largest principal value in size of the electric field gradient at the nucleus, with the atoms at rest and no spin. η is that tensor's asymmetry, from 0 to 1, and near 1 the sign of C_Q means little. Q is 2.85783 for ²H, −25.58 for ¹⁷O, 772 for ¹¹⁵In, 107 for ⁷¹Ga and 122 for ⁶⁷Zn, in mb (Pyykkö, Mol. Phys. 116, 1328, 2018), the last good to 8%. The cores are frozen, so their polarisation is left out. The atoms described are any H, any hydroxyl's O, the nearest metal to any H on metal and, where electrons are trapped, the nearby metal or pair of metals whose spheres gain most s electrons in r²SCAN. Beside an H, those must also match the metals that hold the electrons in our DFT code. If that leaves no O or no metal, the most changed one is added, which is that within 4 Å whose 1s level the defect moves most, up or down. In, Ga and Zn count as bonded to O within 2.65, 2.35 and 2.5 Å, and to H within 2.45, 2.2 and 2.25, and H to O within 1.3.", "film's_making": "The film is modelled by 8 cubic, periodic and stoichiometric cells of 174 atoms, with no surface and no hydrogen of their own. A learned potential cooled each from a melt, at 10 K/ps from 1,900 to 700 K, at no pressure. r²SCAN relaxed the cells to zero pressure, though a cube keeps a shear stress of about 1 GPa, and aged them: it put a vacancy (neutral, and +2) or a proton at each O, or a hydride beside each metal atom, relaxed, undid that and relaxed again, and kept any form that was over 0.04 eV lower with no O–O or metal–metal bond. A wider search can still find lower ones. A sputtered or ALD film isn't made so, and its structure may differ.", "known_errors": "Against PySCF's r²SCAN with all electrons in 11 small molecules, the gradients at In, Ga and Zn were on average 10 to 12% too small with the usual potentials, and 2 to 4% with semicore ones, which free the next s and p shells. With either they were about 4% too small at O, and 3% too large at H. In four cells of amorphous InGaZnO₄, semicore potentials raised In's by 10%, Ga's by 9% and Zn's by 4%. No value here is corrected for that. In five defects' cells with the usual potentials, a cutoff of 600 eV or four k-points moved an element's in r²SCAN by under 1% on average. No larger cell was tried, and no second code has repeated a film.", "lab_check": "Against seven measured couplings of Zn, Ga and O in crystalline oxides and hydroxides, r²SCAN's median miss was 20%, which misses our bar of 15%, LAK's 20% and HSE06's 18%. r²SCAN's were 20 to 26% too small at three Ga, 43% at the one Zn, and up to 17% too large at three O. With semicore potentials, which we tried afterwards, its median miss was 18%. We found none at In or H, or in a film.", "series": "Quadrupole couplings: single H atoms in oxygen vacancies in amorphous Ga–Zn oxide (Ga:Zn = 5:1)", "cell": {"name": "cell 4, site 165", "atoms_with_no_defect": "Ga60 Zn12 O102", "side_Å": 12.78, "film's_density_g/cm³": 5.2}, "charge": "−1", "hydrogen_is": "H on metal", "metals_about_the_vacant_site_in_the_perfect_film": "Ga3", "atoms_within_4_Å_of_the_defect_or_described_below,_by_their_numbers_in_this_cell,_xyz_in_Å": "the vacant site: 0.08 -0.13 0.23; H 173: 0.00 0.00 0.00; Ga 28: -1.29 0.96 0.19; Ga 43: 1.73 0.31 -0.38; O 159: 2.02 -0.59 1.41; O 95: -0.25 -2.37 1.03; Ga 40: 0.48 -1.38 2.36; O 94: 1.15 0.88 -2.10; O 89: -2.75 -0.16 0.35; O 110: -0.85 2.28 1.37; O 73: -1.39 2.06 -1.29; O 162: 2.00 1.93 0.52; O 153: -0.52 0.10 3.28; Ga 33: 0.71 -3.39 -0.22; O 82: 3.21 -0.68 -0.95; Ga 0: -0.19 2.01 -2.81; O 134: 1.50 -2.65 -1.84; O 79: -2.52 -1.22 -2.49; Zn 66: 0.69 3.46 1.41; Zn 69: 3.19 0.91 2.21; Ga 5: -3.66 -0.46 -1.25; Ga 20: 1.71 -2.42 4.04", "about_this_form": ["Its H is bonded as at charge +1, and metals nearby trap the two further electrons. Except in Ga-rich films with no In, such forms nearly always lie over their site's form at +1 in HSE06, even with the Fermi level at the conduction edge."], "nuclei": [{"nucleus": "²H of atom 173", "is": "an H on metal", "neighbours_(and_how_many_O_each_metal_has)": "Ga at 1.62 Å (3 O), Ga at 1.79 Å (4 O); nearest O at 2.54 and 2.55 Å", "C_Q_MHz": {"r²SCAN": 0.083, "LAK": 0.086, "HSE06": 0.086}, "η": {"r²SCAN": 0.15, "LAK": 0.15, "HSE06": 0.15}}, {"nucleus": "¹⁷O of atom 134", "is": "the most changed O within 4 Å", "neighbours_(and_how_many_O_each_metal_has)": "Ga at 1.82 Å (4 O), Ga at 1.91 Å (5 O), Ga at 1.95 Å (5 O)", "from_the_defect_Å": 3.56, "in_the_perfect_film": "Ga at 1.75 Å (4 O), Ga at 1.79 Å (5 O)", "moved_from_there_Å": 0.32, "in_the_perfect_film_in_r²SCAN": {"C_Q_MHz": 4.56, "η": 0.94}, "C_Q_MHz": {"r²SCAN": 5.12, "LAK": 4.78, "HSE06": 5.33}, "η": {"r²SCAN": 0.42, "LAK": 0.43, "HSE06": 0.41}}, {"nucleus": "⁷¹Ga of atom 28", "is": "the nearest metal to an H on metal", "neighbours": "O at 1.82, 1.84 and 1.85 Å; H at 1.62 Å; nearest metal Ga at 3.11 Å", "from_the_defect_Å": 1.62, "in_the_perfect_film": "O at 1.82, 1.83, 1.84 and 1.86 Å; nearest metal Ga at 3.04 Å", "moved_from_there_Å": 0.11, "in_the_perfect_film_in_r²SCAN": {"C_Q_MHz": -13.0, "η": 0.84}, "C_Q_MHz": {"r²SCAN": -12.3, "LAK": -12.2, "HSE06": -12.9}, "η": {"r²SCAN": 0.41, "LAK": 0.39, "HSE06": 0.36}}, {"nucleus": "⁷¹Ga of atom 20", "is": "a metal with a share of the trapped electrons", "neighbours": "O at 1.83, 1.87 and 1.89 Å; nearest metal Ga at 2.32 Å", "from_the_defect_Å": 4.73, "in_the_perfect_film": "O at 1.80, 1.84, 1.87 and 1.88 Å; nearest metal Ga at 2.91 Å", "moved_from_there_Å": 0.33, "s_electrons_gained_in_r²SCAN": 0.12, "in_the_perfect_film_in_r²SCAN": {"C_Q_MHz": 13.5, "η": 0.27}, "C_Q_MHz": {"r²SCAN": -24.1, "LAK": -25.4, "HSE06": -25.4}, "η": {"r²SCAN": 0.11, "LAK": 0.1, "HSE06": 0.1}}, {"nucleus": "⁷¹Ga of atom 40", "is": "a metal with a share of the trapped electrons", "neighbours": "O at 1.81, 1.98 and 2.02 Å; nearest metal Ga at 2.32 Å", "from_the_defect_Å": 2.51, "in_the_perfect_film": "O at 1.82, 1.82, 1.84 and 1.89 Å; nearest metal Ga at 2.91 Å", "moved_from_there_Å": 0.77, "s_electrons_gained_in_r²SCAN": 0.11, "in_the_perfect_film_in_r²SCAN": {"C_Q_MHz": -14.7, "η": 0.75}, "C_Q_MHz": {"r²SCAN": -36.1, "LAK": -37.0, "HSE06": -37.9}, "η": {"r²SCAN": 0.35, "LAK": 0.34, "HSE06": 0.34}}], "other_atoms_within_4_Å": {"columns": "the atom (and its neighbours), its distance from the defect in Å, C_Q in MHz in the perfect film in r²SCAN, the same here in r²SCAN, LAK and HSE06, and η here in r²SCAN", "rows": ["Ga 43 (4 O and 1 H, was 4 O) 1.79 12.2 18.1 18.2 19.1 0.05", "O 159 (Ga3Zn, was Ga2Zn) 2.32 4.01 1.90 1.81 2.00 0.60", "O 95 (Ga2, was Ga3) 2.40 5.75 -5.51 -5.25 -5.70 0.66", "O 94 (Ga3) 2.55 5.31 5.24 4.75 5.49 0.54", "O 89 (Ga2Zn) 2.78 6.14 6.22 5.85 6.42 0.43", "O 110 (Ga2Zn) 2.79 5.75 5.95 5.63 6.09 0.37", "O 73 (Ga3) 2.80 4.83 4.79 4.49 4.97 0.44", "O 162 (Ga2Zn2, was Ga2Zn) 2.83 4.18 -3.03 2.75 -3.26 0.98", "O 153 (Ga3) 3.12 6.07 6.44 6.12 6.61 0.22", "Ga 33 (5 O) 3.35 -20.5 20.4 20.4 21.1 0.36", "O 82 (Ga3) 3.39 4.43 4.64 4.42 4.81 0.73", "Ga 0 (5 O) 3.46 -14.7 -12.1 -12.1 -12.6 0.65", "O 79 (Ga2Zn) 3.75 4.85 4.57 4.16 4.81 0.55", "Zn 66 (4 O) 3.80 45.1 48.9 50.0 49.2 0.33", "Zn 69 (5 O, was 4 O) 3.83 37.5 18.2 18.6 18.3 0.21", "Ga 5 (4 O) 3.90 13.3 10.9 10.9 11.3 0.06"]}, "run_times": ["r²SCAN ground state, with core levels and field gradients, in VASP, 2 runs (174 atoms): 527 to 717 s each on 16 vCPUs (AMD EPYC, Intel Xeon).", "LAK ground state, with core levels and field gradients, in VASP (174 atoms): 451 s on 16 vCPUs (Intel Xeon).", "HSE06 ground state, with core levels and field gradients, in VASP (174 atoms): 3,641 s on 16 vCPUs (AMD EPYC)."]}